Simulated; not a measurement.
{"formula": "ErFe3(BO3)4", "space_group": "R32", "property": "magnetic ground state among collinear orders", "method": {"name": "r²SCAN+U (U = 2.5 eV on Fe)", "program": "our DFT code", "known_error": "On oxides and halides with a U in our tests, it told rightly whether a magnet has a net moment or is an antiferromagnet in 158 of 184, missed measured ordered moments by 0.3 μB on average, and gave an order to 10 of 11 that really have none. Its competing phases and elements may have used one too. Put on one zero, their energies agreed within 0.13 meV per atom in nine of ten, but about one magnetic run in fifty ended in another state."}, "notes": ["The moments are spins alone, and a site's is that within a sphere whose radius is about 0.4 of its atom's shortest bond.", "A label such as O3 counts that element's sites, in the structure's order.", "Er is calculated as trivalent, with its 4f electrons held in the core, so their moment and levels are left out. Its PAW file is pslibrary's, regenerated with an added f projector that was set by agreement with VASP.", "In our tests on oxides, the gap in r²SCAN with a U missed measured ones by 0.5 eV on average, and was about as often too wide as too narrow."], "caution": "Some of these results are doubtful; see the notes after them.", "structure": {"cell": {"a": 9.535, "c": 7.555}, "sites": [["Er", "3a", 0, 0, 0], ["Fe", "9d", 0.4525, 0, 0], ["B", "3b", 0, 0, 0.5], ["B", "9e", 0.5492, 0, 0.5], ["O", "9e", 0.1439, 0, 0.5], ["O", "9e", 0.4058, 0, 0.5], ["O", "18f", 0.0223, 0.8144, 0.1794]], "relaxed_in": "r²SCAN+U (U = 2.5 eV on Fe)", "starting_structure": "a measured one from the Crystallography Open Database"}, "values": {"magnetic_order_without_4f_moments": "antiferromagnetic", "kind_of_order_is_decided_in_this_method": true, "net_moment_without_4f_moments_μB_per_formula_unit": 0.0, "site_moments_without_4f_moments_μB": {"Fe": [4.04, -4.04], "O3": [0.06, -0.06]}, "list_of_orders": [{"order": "the ground state's order (spins opposed in all of the Fe–Fe pairs at 3.19 Å and all at 4.35 Å)", "energy_meV_per_magnetic_atom": -24}, {"order": "spins opposed in all of the Fe–Fe pairs at 3.19 Å and 1/3 at 4.35 Å", "energy_meV_per_magnetic_atom": -22}, {"order": "spins opposed in 2/3 of the Fe–Fe pairs at 3.19 Å and none at 4.35 Å", "energy_meV_per_magnetic_atom": -19.3}, {"order": "spins opposed in 1/3 of the Fe–Fe pairs at 3.19 Å and 1/3 at 4.35 Å", "energy_meV_per_magnetic_atom": -17.4}, {"order": "parallel spins", "energy_meV_per_magnetic_atom": 0}]}, "ground_state": {"method": "r²SCAN+U", "program": "our DFT code", "energy_above_hull_meV_per_atom": 23}, "notes_on_the_results": {"notes": ["By their coarse meshes of k-points, the list's energies can be several meV off.", "Spins are opposed in all of the Fe–Fe pairs at 3.20 Å and in all at 4.34 Å. The spins form alternating (001) layers, 2.5 Å apart.", "This is the lowest state found from nine collinear starts. The list's distances and energies, per Fe, are from rougher runs with fewer k-points, on the structure relaxed from parallel spins. With the two compared states relaxed and with the full k-points, this state lies 25 meV per Fe below parallel spins. The list leaves out further states, from −14.3 up."]}}